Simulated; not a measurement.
{"formula": "Sr4As3", "space_group": "Pbam", "property": "band gap", "method": {"name": "HSE06, without phonons or spin–orbit coupling, but for the values that name the coupling", "program": "our DFT code", "known_error": "In our tests on 150 semiconductors to which it gave 1 to 4 eV, HSE06 missed the measured gap by 0.3 eV on average, and was up to about 1 eV too narrow in ionic ones."}, "notes": ["Coordinates of k are in the reciprocal axes of the conventional cell."], "structure": {"cell": {"a": 12.158, "b": 12.76, "c": 10.953}, "sites": [["Sr", "4e", 0, 0, 0.1843], ["Sr", "4g", 0.1024, 0.2933, 0], ["Sr", "4g", 0.226, 0.5779, 0], ["Sr", "4h", 0.1241, 0.1339, 0.5], ["Sr", "8i", 0.0951, 0.7357, 0.2757], ["Sr", "8i", 0.1745, 0.4333, 0.3221], ["As", "4f", 0, 0.5, 0.1162], ["As", "4g", 0.1391, 0.8578, 0], ["As", "4h", 0.0375, 0.592, 0.5], ["As", "4h", 0.1358, 0.8863, 0.5], ["As", "8i", 0.1628, 0.1772, 0.2341]], "relaxed_in": "r²SCAN+rVV10", "starting_structure": "a measured one from the Crystallography Open Database"}, "values": {"band_gap_eV": 1.19, "gap_type": "indirect", "valence_top_at": "Γ", "conduction_bottom_at": "zone-boundary point k = (0, 0, 0.5)", "least_direct_gap_eV": 1.37, "least_direct_gap_at": "zone-boundary point k = (0, 0, 0.5)", "band_gap_with_spin_orbit_eV": 1.18}, "ground_state": {"method": "r²SCAN+rVV10", "program": "our DFT code", "energy_above_hull_meV_per_atom": 0, "band_gap_eV": 0.83, "magnetic_order": "none"}, "notes_on_the_results": {"notes": ["At their nearest, the two edges' k-points lie 0.29 Å⁻¹ apart.", "The gap with spin–orbit coupling is HSE06's, less the 0.01 eV that the coupling takes from the gap in r²SCAN on this structure.", "The remaining notes are on the crystal's structure and ground state.", "An estimate puts this formula's other structure higher. It rests on a stored DFT result in ABINIT's r²SCAN, shifted by a fit to the scale of our DFT code's r²SCAN+rVV10. Only the shift depends on a structure that a learned potential relaxed."]}, "run_times": {"this_property": ["Our DFT code, HSE06 single point with band energies (56 atoms, 2 k-points, bands at 6 k-points): 3.3 min on 32 vCPUs (Intel Xeon).", "Our DFT code, r²SCAN single point, 2 runs (56 atoms): 19 s (8 k-points) and 32 s (36 k-points) on 16 vCPUs (AMD EPYC).", "Our DFT code, r²SCAN single point with band energies (56 atoms, 3×3×3 k-mesh, bands at 47 k-points): 2.4 min on 16 vCPUs (AMD EPYC).", "Our DFT code, r²SCAN single point with band energies (56 atoms, 3×3×3 k-mesh, bands at 8 k-points): 4 s on one H100 GPU.", "Our DFT code, r²SCAN+SOC single point with band energies (56 atoms, 3×3×3 k-mesh, with a search for the band edges over many further k-points): 3.0 min on 16 vCPUs (AMD EPYC).", "Together these used 3.4 vCPU-hours and 4 s of an H100.", "Of these, the runs added for a study of the band edges with spin–orbit coupling (methods run: r²SCAN, r²SCAN+SOC) used 1.7 vCPU-hours and 4 s of an H100.", "A calculation may also rest on runs that weren't added for it."]}}